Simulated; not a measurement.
{"formula": "Y2TiO5", "space_group": "Pnma", "property": "surface energy and band edges", "of": {"face": "(0 0 1)", "termination": "O, with Y at 0.15 Å beneath it as cut"}, "method": {"name": "r²SCAN on a slab, with HSE06 for the band edges that are marked so", "program": "dft", "known_error": "In our tests on ten faces, ionisation energies were on average 0.4 eV off in HSE06 and 0.8 in r²SCAN, and up to 1.1 and 1.7 too low (MgO), and seven faces' affinities 0.3 and 0.4 eV off on average, and up to 0.9 and 1.2; the surface energy is untested."}, "notes": ["The band edges are the crystal's own, and leave out the face's states in the gap.", "The cut breaks 10.5 Y–O (2.33 to 2.36 Å) and 5.2 Ti–O (1.90 Å) bonds per nm², for the two new faces together.", "The slab is bare and stoichiometric. A learned potential (PET-OMat) chose its cut and starting positions, from which r²SCAN relaxed it, with its middle held. A reconstruction may have been missed.", "The remaining notes are on the crystal's structure and ground state.", "In a wide-gap oxide of Ti, V, Nb, Ta, Mo or W, the gap in r²SCAN is typically 0 to 15% below the measured edge of absorption, by our tests."], "caution": "Some of these results are doubtful; see the notes after them.", "structure": {"cell": {"a": 10.342, "b": 3.687, "c": 11.242}, "sites": [["Y", "4c", 0.1157, 0.25, 0.2231], ["Y", "4c", 0.1362, 0.25, 0.5564], ["Ti", "4c", 0.1737, 0.25, 0.8809], ["O", "4c", 0.0065, 0.25, 0.8459], ["O", "4c", 0.2249, 0.25, 0.043], ["O", "4c", 0.2561, 0.25, 0.7299], ["O", "4c", 0.2652, 0.25, 0.3837], ["O", "4c", 0.4944, 0.25, 0.1052]], "relaxed_in": "r²SCAN", "starting_structure": "a calculated one from the Materials Project", "slab": {"atoms": 64, "thickness_A": 22.5, "surface_cell": {"a": 3.69, "b": 10.34, "gamma": 90.0}}}, "values": {"surface_energy_J_per_m2": 1.4, "ionisation_energy_eV": 6.1, "electron_affinity_eV": 2.24, "ionisation_energy_hse06_eV": 6.83, "electron_affinity_hse06_eV": 1.64, "gap_at_face_eV": 2.86, "filled_surface_states_above_valence_top_eV": 0.81, "empty_surface_states_below_conduction_bottom_eV": 0.18, "tensile_surface_stress_averaged_over_directions_N_per_m": 2.0, "outer_atoms_move_out_from_slab_middle_A": {"O": -0.08}}, "ground_state": {"method": "r²SCAN", "program": "dft", "energy_above_hull_meV_per_atom": 0, "magnetic_order": "none"}, "notes_on_the_results": {"notes": ["The surface stress isn't converged with thickness: a thinner slab gives 1.6 N/m.", "Another cut of this face gives 1.38 J/m²."]}, "run_times": {"this_property": ["The learned potential PET-OMat, first guess at the structure, which DFT may not use (32 atoms): 10 s on 4 vCPUs (Intel Xeon).", "The learned potential PET-OMat, screening and relaxations of candidate slabs, 4 runs: from 2.5 min (at most 128 atoms, 1 face) to 11 min (at most 128 atoms, 14 faces) on 16 vCPUs (Intel Xeon), summing to 23 min.", "r²SCAN relaxation in a fixed cell, 8 runs (cell with vacuum): from 99 s (32 atoms, 10 k-points, 12 steps) to 58 min (192 atoms, 4 k-points, 7 steps) on 16 vCPUs, summing to 1.7 h.", "r²SCAN single point, 7 runs (cell with vacuum): from 38 s (64 atoms, 12 k-points) to 8.2 min (192 atoms, 4 k-points) on 16 vCPUs (AMD EPYC), summing to 16 min.", "r²SCAN single point, 7 runs (32 atoms): from 20 s (8 k-points, cell with vacuum) to 56 s (12 k-points, cell with vacuum) on 4 vCPUs (AMD EPYC), summing to 3.7 min.", "r²SCAN single point with band energies, 4 runs (cell with vacuum): from 93 s (64 atoms, 12 k-points, bands at 21 k-points) to 18 min (192 atoms, 4 k-points, bands at 12 k-points) on 16 vCPUs (AMD EPYC), summing to 27 min.", "r²SCAN single point with band energies, 2 runs (32 atoms, bands at 1 k-point): 13 s (12 k-points) and 15 s (24 k-points) on 4 vCPUs (AMD EPYC).", "HSE06 single point with band energies (32 atoms, 12 k-points, bands at 2 k-points): 82 s on 16 vCPUs (AMD EPYC).", "HSE06 single point (128 atoms, 2 k-points, cell with vacuum): 47 min on 32 vCPUs (Intel Xeon).", "HSE06 single point, 2 runs (32 atoms, 8 k-points, cell with vacuum): 5.3 to 5.5 min each on 16 vCPUs (AMD EPYC).", "Together these used 74 vCPU-hours.", "These runs were for 4 cuts of its faces together."]}}